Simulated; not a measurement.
{"material": "amorphous Si₀.₆Hf₀.₄O₁.₄₅N₀.₃₆ on monolayer WS₂", "family": "amorphous insulators on monolayer channels", "design": {"channel": "WS2", "host": "Si", "guest": "Hf", "share": 0.4, "nitrogen": 0.2}, "what": "one cell of amorphous Si₀.₆Hf₀.₄O₁.₄₅N₀.₃₆", "formula": "Hf16N14O59Si24", "method": "Quenched from the melt with the learned potential PET-MAD, which also gave the vibrations, and relaxed with its cell in r²SCAN (our DFT code). The gap with vibrations is from one snapshot, so its difference from the gap at rest is noisy. A gap is at Γ. It passes over one filled level for every 20 anions, and up to as many empty ones that are spread over fewer than ten atoms. The optical permittivity is from r²SCAN in VASP.", "check_against_measurements": {"summary": "This method failed its check, against 20 barriers for holes by photoemission on MoS₂ and WS₂ of one or more layers. A change of insulator was 1.31 eV off (root mean square), where 0.5 was allowed and predicting no change gives 1.28. The values were 1.0 eV off, and the worst, one each of TiO₂ and ZnO, 2.5 eV. Three changes of channel on silica were 0.95 eV off, against 0.57. Six conduction edges by internal photoemission were from 0.4 eV too low to 1.4 eV too high. These figures are from before hydrogen was tethered to the anions in the melt. The channel's gap, which the barrier for electrons subtracts, is unchecked, as are the density, the permittivity and the bonds.", "properties": {}}, "caveats": ["By our own rule, a cell is partly crystallised if its cations' strongest Bragg peak is over half a perfect crystal's. Glassy ones have 0.15 to 0.4 of it, and some lie between.", "The hybrid's gaps of these glasses can miss those of real films by about 2 eV either way. Silica's is 9.9 eV against a measured 8.9 (Afanas'ev and Stesmans, 2000)."], "quench_ps": 13.8, "partly_crystallised": false, "density_g_cm3": 4.784, "optical_permittivity_zz": 3.107, "gap_ev": {"r2scan": 3.991, "hse06": 4.968, "dielectric_dependent_pbe0": 6.358, "dielectric_dependent_pbe0_with_vibrations": 6.19}, "cations": {"Hf": {"anions_around": 5.812, "median_bond_angstrom": 2.106}, "Si": {"anions_around": 4.0, "median_bond_angstrom": 1.648}}, "largest_force_left_ev_angstrom": 0.044, "structure_from_learned_potential": {"lattice_angstrom": [[11.746, 0.0, 0.0], [0.0, 11.746, 0.0], [0.0, 0.0, 11.746]], "sites_fractional": [["O", 0.9937, 0.6188, 0.9871], ["Hf", 0.6418, 0.2674, 0.2738], ["Si", 0.0884, 0.8577, 0.119], ["O", 0.7932, 0.6098, 0.4318], ["O", 0.6512, 0.1733, 0.0415], ["O", 0.0597, 0.1473, 0.0673], ["Si", 0.8739, 0.0192, 0.7127], ["Si", 0.1482, 0.9277, 0.8748], ["O", 0.8518, 0.7538, 0.2759], ["Si", 0.5025, 0.7671, 0.5567], ["O", 0.1288, 0.3826, 0.6801], ["O", 0.1112, 0.7261, 0.1555], ["Si", 0.6155, 0.3865, 0.5325], ["Si", 0.8371, 0.4438, 0.1378], ["Si", 0.3719, 0.8665, 0.7764], ["O", 0.9322, 0.5127, 0.2138], ["N", 0.6345, 0.709, 0.5645], ["N", 0.3888, 0.6116, 0.2299], ["O", 0.4968, 0.9308, 0.2768], ["O", 0.6472, 0.953, 0.1103], ["O", 0.0723, 0.791, 0.613], ["O", 0.7767, 0.2422, 0.866], ["Si", 0.3819, 0.3142, 0.5994], ["N", 0.4354, 0.7751, 0.6822], ["O", 0.2271, 0.6603, 0.6236], ["N", 0.5028, 0.3932, 0.628], ["N", 0.0157, 0.6608, 0.4016], ["O", 0.6082, 0.5016, 0.4582], ["Si", 0.3367, 0.5147, 0.9007], ["Si", 0.9874, 0.8825, 0.5385], ["O", 0.1977, 0.4718, 0.8829], ["O", 0.7238, 0.3699, 0.6177], ["O", 0.3405, 0.1887, 0.004], ["Si", 0.9725, 0.6062, 0.8489], ["Hf", 0.9361, 0.2092, 0.9673], ["O", 0.7371, 0.389, 0.2155], ["O", 0.4954, 0.2363, 0.1951], ["Si", 0.2947, 0.5105, 0.2777], ["Si", 0.4913, 0.7035, 0.7997], ["O", 0.1778, 0.8995, 0.0147], ["Hf", 0.1622, 0.7246, 0.4573], ["Hf", 0.1543, 0.5873, 0.0646], ["Si", 0.5147, 0.9247, 0.144], ["O", 0.781, 0.7684, 0.9937], ["O", 0.2071, 0.0553, 0.8864], ["O", 0.0592, 0.282, 0.8747], ["O", 0.34, 0.2567, 0.7188], ["Hf", 0.2797, 0.2219, 0.3801], ["O", 0.5447, 0.6167, 0.0308], ["O", 0.148, 0.9528, 0.2085], ["Si", 0.408, 0.162, 0.1249], ["Hf", 0.5337, 0.3857, 0.8095], ["N", 0.0781, 0.8913, 0.4283], ["N", 0.4168, 0.5711, 0.7887], ["O", 0.154, 0.2503, 0.4861], ["Hf", 0.7621, 0.7482, 0.6818], ["Hf", 0.685, 0.6181, 0.9401], ["O", 0.2901, 0.1582, 0.2002], ["Hf", 0.8557, 0.9249, 0.9412], ["Si", 0.6661, 0.1544, 0.9015], ["N", 0.8664, 0.8048, 0.5234], ["Hf", 0.0544, 0.5094, 0.3359], ["O", 0.4376, 0.0281, 0.0875], ["O", 0.7224, 0.1252, 0.2427], ["O", 0.7894, 0.5555, 0.0686], ["O", 0.2233, 0.5725, 0.3882], ["O", 0.4247, 0.6618, 0.4885], ["O", 0.8182, 0.8962, 0.7526], ["N", 0.3176, 0.6113, 0.0069], ["O", 0.5992, 0.6948, 0.3363], ["O", 0.7038, 0.0235, 0.8905], ["Si", 0.6571, 0.6304, 0.4422], ["Hf", 0.3832, 0.1484, 0.8367], ["N", 0.5478, 0.2095, 0.8394], ["O", 0.4756, 0.8666, 0.472], ["O", 0.2999, 0.4208, 0.5636], ["O", 0.3949, 0.222, 0.4998], ["O", 0.6631, 0.4665, 0.8659], ["Si", 0.8806, 0.7158, 0.4072], ["O", 0.9204, 0.0819, 0.8291], ["Hf", 0.819, 0.2601, 0.6956], ["Hf", 0.8877, 0.7107, 0.1189], ["O", 0.8918, 0.3433, 0.0601], ["Hf", 0.2015, 0.0776, 0.067], ["N", 0.1722, 0.4875, 0.1957], ["Hf", 0.3723, 0.5603, 0.6124], ["O", 0.3266, 0.3818, 0.3204], ["O", 0.9804, 0.4728, 0.8173], ["N", 0.9549, 0.8676, 0.0813], ["O", 0.4273, 0.7969, 0.8856], ["Si", 0.0711, 0.3286, 0.5634], ["O", 0.4073, 0.3987, 0.9225], ["O", 0.6205, 0.2863, 0.4372], ["Si", 0.1849, 0.94, 0.3493], ["O", 0.9723, 0.9937, 0.6192], ["O", 0.267, 0.8221, 0.3511], ["O", 0.4581, 0.7948, 0.1241], ["N", 0.6323, 0.7098, 0.8013], ["Si", 0.428, 0.6531, 0.0967], ["O", 0.8545, 0.6507, 0.7963], ["N", 0.2262, 0.8489, 0.7799], ["Hf", 0.4482, 0.7737, 0.3262], ["O", 0.0857, 0.6663, 0.7989], ["O", 0.4072, 0.9975, 0.771], ["Si", 0.0972, 0.397, 0.8122], ["O", 0.7808, 0.1052, 0.6559], ["O", 0.2456, 0.0541, 0.385], ["O", 0.0237, 0.4206, 0.4732], ["Si", 0.1548, 0.743, 0.7118], ["O", 0.0173, 0.8967, 0.8619], ["O", 0.843, 0.0668, 0.055], ["Si", 0.7174, 0.0743, 0.115], ["O", 0.9636, 0.2625, 0.6198]]}, "structure_after_r2scan": {"lattice_angstrom": [[11.873, -0.368, 0.137], [-0.368, 11.594, -0.234], [0.137, -0.234, 11.792]], "sites_fractional": [["O", 0.9846, 0.6104, 0.9758], ["Hf", 0.6517, 0.2629, 0.2755], ["Si", 0.0869, 0.8604, 0.1156], ["O", 0.7832, 0.6087, 0.4221], ["O", 0.6637, 0.1783, 0.0511], ["O", 0.0668, 0.1655, 0.0635], ["Si", 0.8701, 0.029, 0.7163], ["Si", 0.1488, 0.9303, 0.8749], ["O", 0.8587, 0.7572, 0.2769], ["Si", 0.5002, 0.762, 0.5589], ["O", 0.137, 0.4076, 0.6671], ["O", 0.1008, 0.726, 0.1432], ["Si", 0.6401, 0.3833, 0.5378], ["Si", 0.837, 0.4502, 0.1298], ["Si", 0.3707, 0.8584, 0.7829], ["O", 0.9341, 0.5321, 0.1986], ["N", 0.6312, 0.7137, 0.5643], ["N", 0.3819, 0.6129, 0.2296], ["O", 0.5138, 0.9247, 0.2837], ["O", 0.649, 0.9503, 0.1053], ["O", 0.0717, 0.8096, 0.6138], ["O", 0.7846, 0.2477, 0.8714], ["Si", 0.411, 0.3013, 0.5996], ["N", 0.4313, 0.7651, 0.6857], ["O", 0.2083, 0.6672, 0.6156], ["N", 0.5403, 0.3547, 0.6395], ["N", 0.0084, 0.657, 0.4032], ["O", 0.6042, 0.4948, 0.4702], ["Si", 0.327, 0.5083, 0.8977], ["Si", 0.9854, 0.8907, 0.54], ["O", 0.1833, 0.4784, 0.8783], ["O", 0.7576, 0.3919, 0.6081], ["O", 0.3521, 0.1793, 0.0139], ["Si", 0.9573, 0.5982, 0.8405], ["Hf", 0.9411, 0.2122, 0.9657], ["O", 0.7479, 0.3888, 0.2166], ["O", 0.4987, 0.2384, 0.2088], ["Si", 0.283, 0.5122, 0.2758], ["Si", 0.4867, 0.6983, 0.8019], ["O", 0.1766, 0.906, 0.0125], ["Hf", 0.1528, 0.7316, 0.4552], ["Hf", 0.142, 0.578, 0.0582], ["Si", 0.5193, 0.9229, 0.1496], ["O", 0.7823, 0.7663, 0.9941], ["O", 0.2089, 0.062, 0.887], ["O", 0.0557, 0.2828, 0.8567], ["O", 0.358, 0.2434, 0.7156], ["Hf", 0.286, 0.2274, 0.3835], ["O", 0.5341, 0.6128, 0.0273], ["O", 0.1479, 0.956, 0.2087], ["Si", 0.4121, 0.1587, 0.1361], ["Hf", 0.5297, 0.3766, 0.8148], ["N", 0.0754, 0.8943, 0.4269], ["N", 0.4067, 0.5648, 0.7855], ["O", 0.1617, 0.2505, 0.4924], ["Hf", 0.7579, 0.7455, 0.682], ["Hf", 0.6786, 0.6204, 0.9411], ["O", 0.29, 0.1612, 0.2052], ["Hf", 0.8597, 0.9244, 0.9418], ["Si", 0.6714, 0.158, 0.9084], ["N", 0.8667, 0.802, 0.5268], ["Hf", 0.0446, 0.5068, 0.3288], ["O", 0.4435, 0.0251, 0.1062], ["O", 0.7286, 0.122, 0.2445], ["O", 0.7793, 0.5543, 0.0667], ["O", 0.2112, 0.5749, 0.3879], ["O", 0.4214, 0.6502, 0.4932], ["O", 0.8148, 0.8988, 0.7506], ["N", 0.309, 0.6047, 0.0086], ["O", 0.5902, 0.6866, 0.3409], ["O", 0.7059, 0.0263, 0.8953], ["Si", 0.6497, 0.6268, 0.4431], ["Hf", 0.3853, 0.1446, 0.8415], ["N", 0.5508, 0.2072, 0.8568], ["O", 0.4696, 0.8608, 0.4795], ["O", 0.3383, 0.4109, 0.5705], ["O", 0.4098, 0.2188, 0.4871], ["O", 0.6615, 0.463, 0.8654], ["Si", 0.8783, 0.7151, 0.4056], ["O", 0.9233, 0.0779, 0.8378], ["Hf", 0.8287, 0.2856, 0.7036], ["Hf", 0.8886, 0.7096, 0.1181], ["O", 0.9001, 0.3542, 0.0534], ["Hf", 0.1985, 0.0881, 0.0704], ["N", 0.1638, 0.4888, 0.1921], ["Hf", 0.3432, 0.5704, 0.6179], ["O", 0.3133, 0.3869, 0.3181], ["O", 0.9654, 0.4614, 0.7998], ["N", 0.9564, 0.8715, 0.0781], ["O", 0.4227, 0.7918, 0.8889], ["Si", 0.0752, 0.3322, 0.5568], ["O", 0.3855, 0.3887, 0.9143], ["O", 0.651, 0.2833, 0.4381], ["Si", 0.1851, 0.9413, 0.3472], ["O", 0.9666, 0.0055, 0.6189], ["O", 0.2626, 0.8242, 0.3459], ["O", 0.4547, 0.7935, 0.1246], ["N", 0.6266, 0.7058, 0.8034], ["Si", 0.4198, 0.6505, 0.0962], ["O", 0.8424, 0.6435, 0.7945], ["N", 0.2254, 0.8448, 0.7844], ["Hf", 0.4482, 0.7707, 0.329], ["O", 0.0672, 0.6616, 0.7827], ["O", 0.4121, 0.9913, 0.781], ["Si", 0.0894, 0.4011, 0.7972], ["O", 0.7873, 0.1218, 0.6699], ["O", 0.2517, 0.0561, 0.3869], ["O", 0.0255, 0.4079, 0.4599], ["Si", 0.1406, 0.7495, 0.7083], ["O", 0.0191, 0.8948, 0.8579], ["O", 0.8496, 0.0694, 0.056], ["Si", 0.7233, 0.0745, 0.114], ["O", 0.9721, 0.2689, 0.6269]]}, "run_times": ["r²SCAN and HSE06 on the channel in our DFT code, 2 runs (3 to 12 atoms): 22 to 28 s each on 16 vCPUs (AMD EPYC, Intel Xeon).", "melt, quench and vibrations of the glass with PET-MAD, 6 runs (113 atoms): 1,573 to 2,464 s each on 4 vCPUs (AMD EPYC, Intel Xeon).", "r²SCAN relaxation of the glass in our DFT code, 6 runs (113 atoms): 252 to 396 s each on 16 vCPUs (AMD EPYC).", "levels of the glass in our DFT code, once with HSE06 and twice with dielectric-dependent PBE0, 6 runs (113 atoms): 564 to 727 s each on 16 vCPUs (AMD EPYC, Intel Xeon).", "melt and quench of the film with PET-MAD, 16 runs (133 atoms): 2,089 to 2,672 s each on 4 vCPUs (AMD EPYC).", "relaxation of the sheet on the film with PET-MAD and D3, 16 runs (169 atoms): 329 to 897 s each on 4 vCPUs (AMD EPYC).", "r²SCAN+rVV10 relaxation of the stack in our DFT code, 16 runs (169 atoms): 70 to 171 s each on 16 vCPUs (AMD EPYC, Intel Xeon)."]}